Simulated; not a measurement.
{"formula": "K2Na2P4O12·2H2O", "space_group": "P-1", "property": "elastic stiffness", "method": {"name": "r²SCAN, from the stresses under strains of about 1% with the atoms relaxed, at 0 K", "program": "dft", "known_error": "In our tests of r²SCAN on semiconductors and insulators without moments, the bulk modulus was typically 6% from the measured one (167 crystals), and the shear modulus 4%, mostly too high (57)."}, "notes": ["The constants are the independent ones, in Voigt's notation, with x along a and y in the plane of a and b.", "The first three moduli are a polycrystal's, as Hill's means of Reuss's and Voigt's bounds, and they give the sound speeds and the Debye temperature. The hydrostatic bulk modulus is a single crystal's, in the limit of zero pressure. The minimum conductivity is Cahill's estimate of what vibrations alone would carry in the same solid fully disordered, at high temperature, and isn't the crystal's.", "An elastically stable crystal can still have unstable vibrations.", "The remaining notes are on the crystal's structure and ground state.", "The gap in r²SCAN is typically 20 to 30% too narrow, by our tests."], "values": {"bulk_modulus_GPa": 27.6, "shear_modulus_GPa": 14.4, "young_modulus_GPa": 36.8, "poisson_ratio": 0.28, "elastically_stable": true, "elastic_constants_GPa": {"C11": 44.7, "C12": 14.2, "C13": 21.2, "C22": 44.0, "C23": 22.2, "C33": 48.8, "C44": 16.4, "C55": 16.8, "C66": 13.9, "C14": 0.1, "C15": 1.0, "C16": 1.7, "C24": 4.6, "C25": 1.1, "C26": -1.2, "C34": 1.1, "C35": 2.7, "C36": 0.0, "C45": 0.5, "C46": 1.5, "C56": 0.1}, "density_g_per_cm3": 2.37, "hydrostatic_bulk_modulus_GPa": 27.2, "bulk_modulus_bounds_GPa": [27.2, 28.1], "shear_modulus_bounds_GPa": [14.1, 14.7], "universal_anisotropy_index": 0.28, "bulk_over_shear_modulus": 1.92, "young_moduli_along_x_y_z_GPa": [34.5, 32.0, 32.4], "linear_compressibilities_along_x_y_z_per_TPa": [14.0, 14.8, 7.98], "longitudinal_sound_speed_km_per_s": 4.45, "transverse_sound_speed_km_per_s": 2.47, "mean_sound_speed_km_per_s": 2.75, "debye_temperature_K": 349, "minimum_lattice_thermal_conductivity_W_per_m_K": 0.95}, "structure": {"cell": {"a": 7.867, "b": 7.886, "c": 11.284, "alpha": 73.34, "beta": 84.43, "gamma": 90.12}, "sites": [["K", "2i", 0.161, 0.237, 0.0622], ["K", "2i", 0.275, 0.3561, 0.4368], ["Na", "2i", 0.167, 0.8527, 0.5785], ["Na", "2i", 0.3765, 0.7903, 0.0765], ["H", "2i", 0.3121, 0.9989, 0.3444], ["H", "2i", 0.4797, 0.0388, 0.3881], ["H", "2i", 0.4548, 0.7791, 0.8416], ["H", "2i", 0.488, 0.4103, 0.1187], ["P", "2i", 0.0085, 0.5266, 0.2091], ["P", "2i", 0.0531, 0.8421, 0.2913], ["P", "2i", 0.2837, 0.0673, 0.7897], ["P", "2i", 0.3547, 0.4482, 0.7126], ["O", "2i", 0.0084, 0.1273, 0.588], ["O", "2i", 0.0327, 0.6311, 0.3116], ["O", "2i", 0.0347, 0.337, 0.2724], ["O", "2i", 0.0776, 0.0782, 0.8121], ["O", "2i", 0.1071, 0.6176, 0.0884], ["O", "2i", 0.1918, 0.4431, 0.8127], ["O", "2i", 0.2259, 0.9086, 0.2292], ["O", "2i", 0.3254, 0.9282, 0.7268], ["O", "2i", 0.3339, 0.2555, 0.6885], ["O", "2i", 0.3357, 0.582, 0.5922], ["O", "2i", 0.3497, 0.0576, 0.9103], ["O", "2i", 0.3574, 0.0317, 0.4126], ["O", "2i", 0.4906, 0.3032, 0.0921], ["O", "2i", 0.4892, 0.5509, 0.223]], "relaxed_in": "r²SCAN", "starting_structure": "a measured one from the Crystallography Open Database"}, "ground_state": {"method": "r²SCAN", "program": "dft", "energy_above_hull_meV_per_atom": 21, "magnetic_order": "none"}, "run_times": {"this_property": ["r²SCAN relaxation in a fixed cell for the elastic constants, 13 runs (52 atoms, 36 k-points): from 37 s (5 steps) to 1.9 min (8 steps) on 16 vCPUs, summing to 16 min."]}}